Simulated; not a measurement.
{"formula": "CsGaAl2Cl8", "space_group": "R-3", "property": "effective masses", "method": {"name": "r²SCAN+rVV10 without spin–orbit coupling or phonons, as the bare bands' conductivity masses, averaged over each edge's carriers at 300 K", "program": "The DFT code and BoltzTraP2 26.3.1", "known_error": "We have no test on bands as narrow as its holes', whose masses depend strongly on the functional, and whose real carriers often hop as small polarons, while in our tests the electrons' masses of 12 semiconductors were 8% off HSE06's."}, "notes": ["A carrier's mass is the harmonic mean over directions.", "The distance to the next band is the least at one k-point, among the states within 0.1 eV of the edge.", "Coordinates of k are in the reciprocal axes of the conventional cell.", "The remaining notes are on the crystal's structure and ground state.", "The gap of a halide in r²SCAN+rVV10 is typically 25 to 35% too narrow, by our tests."], "values": {"electron_mass_mₑ": 0.76, "electron_masses_by_direction_mₑ": {"in the ab plane": 0.67, "along c": 1.1}, "electron_density_of_states_mass_mₑ": 0.74, "effective_density_of_conduction_states_at_300_K_per_cm3": 1.6e+19, "conduction_bottom_at": "zone-boundary point k = (0, 0, 1.5)", "distance_to_the_next_conduction_band_eV": 0.38, "hole_mass_mₑ": 7.4, "hole_masses_by_direction_mₑ": {"in the ab plane": 5.2, "along c": 44}, "hole_density_of_states_mass_mₑ": 14, "effective_density_of_valence_states_at_300_K_per_cm3": 1.3e+21, "valence_top_at": "near k = (0.09, 0.09, 1.41)", "distance_to_the_next_valence_band_eV": 0.98}, "structure": {"cell": {"a": 6.564, "c": 27.837}, "sites": [["Cs", "3a", 0, 0, 0], ["Ga", "3b", 0, 0, 0.5], ["Al", "6c", 0, 0, 0.2534], ["Cl", "6c", 0, 0, 0.3305], ["Cl", "18f", 0.0053, 0.3799, 0.4384]], "relaxed_in": "r²SCAN+rVV10", "starting_structure": "a calculated one from the Alexandria database"}, "ground_state": {"method": "r²SCAN+rVV10", "program": "dft", "energy_above_hull_meV_per_atom": 22, "magnetic_order": "none"}, "notes_on_the_results": {"notes": ["The valence band comes within 0.02 eV of its top at the zone-boundary point k = (0, 0, 1.5) too."]}, "run_times": {"this_property": ["r²SCAN+rVV10 single point with band energies, 5 runs (12 atoms, 32 k-points): from 7 s (bands at 79 k-points) to 23 s (bands at 320 k-points) on 16 vCPUs (Intel Xeon), summing to 64 s.", "r²SCAN+rVV10 single point with band energies (12 atoms, 32 k-points, bands at 1 k-point): 6 s on 4 vCPUs (Intel Xeon).", "BoltzTraP2, band interpolation and Boltzmann transport (12 atoms, 4 bands, 329 irreducible k-points): 4 s on 4 vCPUs (AMD EPYC).", "Together these used 18 vCPU-minutes."]}}